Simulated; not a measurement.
{"formula": "MgNb5Rh6", "space_group": "P2/m", "property": "plasma frequency and Fermi velocity", "method": {"name": "r²SCAN", "program": "The DFT code and BoltzTraP2 26.3.1", "known_error": "In our tests on 28 metals, its plasma frequencies missed the measured ones by 13% in the median and were mostly too high, most of all in the magnets Fe and FeSn, at 1.7 and 2.6 times the measured."}, "notes": ["BoltzTraP2 interpolated the bands from 9197 irreducible k-points. The sums over the Fermi surface are at 300 K, without spin–orbit coupling. The plasma frequency is Drude's, unscreened. All electrons are taken to have one mean free path λ, which isn't calculated. Correlations that make electrons heavier are left out.", "These are the figures of the magnetic order that is given, and can change much with that order."], "caution": "The crystal's structure or ground state is in some doubt; see the notes after the results.", "values": {"plasma_frequency_eV": 3.37, "rms_fermi_velocity_1e5_m_per_s": 3.18, "resistivity_times_mean_free_path_1e-16_ohm_m2": 15.2, "lowest_plasma_frequency_eV": 2.54, "highest_plasma_frequency_eV": 3.74, "resistivity_times_mean_free_path_along_best_axis_1e-16_ohm_m2": 12.4, "resistivity_times_mean_free_path_along_worst_axis_1e-16_ohm_m2": 26.1}, "structure": {"cell": {"a": 4.764, "b": 5.748, "c": 7.183, "beta": 107.63}, "sites": [["Mg", "1a", 0, 0, 0], ["Nb", "1b", 0, 0.5, 0], ["Nb", "2m", 0.2656, 0, 0.6632], ["Nb", "2n", 0.266, 0.5, 0.6488], ["Rh", "2j", 0.5, 0.2533, 0], ["Rh", "4o", 0.2364, 0.2492, 0.3227]], "relaxed_in": "r²SCAN", "starting_structure": "a calculated one from the Alexandria database"}, "ground_state": {"method": "r²SCAN", "program": "dft", "energy_above_hull_meV_per_atom": 55, "magnetic_order": "antiferromagnetic"}, "notes_on_the_results": {"notes": ["The plasma frequency is 3.74 eV at 26° from [101], 3.68 along b and 2.54 at 2° from [10−1], with a root mean square of 3.37. On their own k-mesh, these sums have 0.67 states per eV and atom at the Fermi level.", "The resistivity times λ is 12.4 × 10⁻¹⁶ Ω m² along b, 12.7 at 25° from [101] and 26.1 along [10−1], with a harmonic mean of 15.2.", "The remaining notes are on the crystal's structure and ground state.", "DFT often gives a metal weak moments that the real one lacks, so this one's may not be real."]}, "run_times": {"this_property": ["r²SCAN single point with band energies, 65 runs (24 atoms, 240 k-points, spin-polarised): from 63 s (bands at 64 k-points) to 6.0 min (bands at 271 k-points) on 16 vCPUs, summing to 2.2 h.", "BoltzTraP2, band interpolation and Boltzmann transport, 4 runs (24 atoms): from 4 s (24 bands, 64 irreducible k-points) to 9 s (26 bands, 1,136 irreducible k-points) on 4 vCPUs (Intel Xeon), summing to 22 s.", "BoltzTraP2, band interpolation and Boltzmann transport, 2 runs (24 atoms, 26 bands): 31 s (3,204 irreducible k-points) and 4.0 min (9,197 irreducible k-points) on 32 vCPUs.", "Together these used 37 vCPU-hours."]}}